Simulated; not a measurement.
{"formula": "Nb3V5", "space_group": "Cmmm", "property": "electric field gradients and quadrupole couplings", "method": {"name": "r²SCAN", "program": "dft", "known_error": "In our tests on 74 crystals, none a known magnet or with a U, 83 quadrupole couplings lay typically 10% from the measured ones, but small ones can be far off, and in four salts with nearly degenerate d orbitals Fe's Mössbauer splittings were mostly 1.6 to 3 times too large."}, "notes": ["The gradients are for atoms at rest. Vzz is the tensor's principal value of largest size. A coupling is the size of eQVzz/h, for the isotope's tabulated quadrupole moment Q (Stone, IAEA, INDC(NDS)-0833, 2021). A site's number counts its element's sites in the structure's order.", "The gradients are those of the magnetic state, whose order, uneven filling of the orbitals or slight distortion can give a site a gradient or an asymmetry that the structure's symmetry forbids. Where it makes a site's atoms differ, the largest is given. An NQR line leaves out the hyperfine field of that order, which would split it."], "caution": "Some of these results are doubtful; see the notes after them.", "structure": {"cell": {"a": 3.163, "b": 4.452, "c": 17.22}, "sites": [["Nb", "2a", 0, 0, 0], ["Nb", "4l", 0, 0.5, 0.1455], ["V", "2d", 0, 0, 0.5], ["V", "4k", 0, 0, 0.2759], ["V", "4l", 0, 0.5, 0.3875]], "relaxed_in": "r²SCAN", "starting_structure": "a calculated one from the Alexandria database"}, "values": {"sites": {"Nb1": {"Vzz_1e21_V_per_m2": -6.44, "asymmetry": 0.84, "Vzz_axis": "along c", "isotope": "93Nb", "quadrupole_coupling_size_MHz": 49.8, "highest_NQR_line_MHz": 7.81}, "Nb2": {"Vzz_1e21_V_per_m2": 3.67, "asymmetry": 0.73, "Vzz_axis": "along b", "isotope": "93Nb", "quadrupole_coupling_size_MHz": 28.4, "highest_NQR_line_MHz": 4.52}, "V1": {"Vzz_1e21_V_per_m2": -2.23, "asymmetry": 0.34, "isotope": "51V", "quadrupole_coupling_size_MHz": 2.81, "highest_NQR_line_MHz": 0.594}, "V2": {"Vzz_1e21_V_per_m2": -1.72, "asymmetry": 0.63, "isotope": "51V", "quadrupole_coupling_size_MHz": 2.16, "highest_NQR_line_MHz": 0.444}, "V3": {"Vzz_1e21_V_per_m2": -2.47, "asymmetry": 0.79, "isotope": "51V", "quadrupole_coupling_size_MHz": 3.11, "highest_NQR_line_MHz": 0.621}}}, "ground_state": {"method": "r²SCAN", "program": "dft", "energy_above_hull_meV_per_atom": 86, "magnetic_order": "antiferromagnetic", "kind_of_order_is_decided_in_this_method": false}, "notes_on_the_results": {"notes": ["At Nb2, a coarser mesh of k-points changes the gradient by 5%.", "By Löwdin's projections, Nb1's d orbitals hold 4.39 electrons, and dxy + dx²−y² − (dxz + dyz)/2 − dz² is +0.14, with z along the axis of Vzz; Nb2's d orbitals hold 4.47 electrons, and dxy + dx²−y² − (dxz + dyz)/2 − dz² is −0.09, with z along the axis of Vzz. These counts move charge from anions to cations, so they compare only between sites with like neighbours, and to about 0.03 electron. A positive imbalance makes Vzz more positive, but uneven p orbitals, which aren't counted, often outweigh it.", "At V1, V2 and V3, a coarser mesh of k-points may change the gradient by up to a quarter, or by 0.04 × 10²¹ V/m² where it is small.", "Where the asymmetry is near 1, Vzz's sign and axis say little.", "The remaining notes are on the crystal's structure and ground state.", "The magnetic order is undecided, since the lowest states are too close to rank with confidence. DFT often gives a metal weak moments that the real one lacks, so this one's may not be real."]}, "run_times": {"this_property": ["r²SCAN single point with electric field gradients, 2 runs (16 atoms, spin-polarised): 2.7 min (392 k-points) and 3.5 min (828 k-points) on 16 vCPUs (Intel Xeon).", "r²SCAN single point (16 atoms, 384 k-points, spin-polarised): 2.9 min on 16 vCPUs (Intel Xeon).", "Together these used 2.4 vCPU-hours."]}}